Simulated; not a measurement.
{"formula": "SrAgZn2", "space_group": "R3m", "property": "relaxed structure and formation energy", "method": {"name": "r²SCAN", "program": "dft", "known_error": "On alloys and other crystals with few anions or none in our tests, it missed measured formation enthalpies by 0.05 eV per atom and volumes by 1.5% on average. Its competing phases and elements may have used any of our builds. Put on one zero, their energies agreed within 0.13 meV per atom in nine of ten, but about one magnetic run in fifty ended in another state."}, "notes": ["A learned potential took the relaxation's first steps, and DFT finished it. No distortion of lower symmetry was looked for, except any that an order of spins or orbitals brings, so the crystal may be unstable against one.", "The hull is built from a list of measured and predicted phases of these elements, in the same method. Most of those were relaxed by a learned potential and then loosely by DFT, which in a few left the potential's cell as it was.", "In our tests the cohesive energies of 22 transition metals missed by 0.4 eV per atom on average, and a compound carries its elements' errors in proportion.", "The states at the Fermi level are averaged over about 0.1 eV.", "A label such as Zn1 counts that element's sites, in the structure's order.", "The formation energy is relative to fcc Sr (ferromagnetic in r²SCAN, unlike the real metal; the moments lower that metal by about 8 meV per Sr atom), fcc Ag and hcp Zn.", "Our list of phases has no other structure of this formula, so none was compared."], "values": {"formation_energy_eV_per_atom": -0.22, "energy_above_hull_meV_per_atom": 51, "cohesive_energy_eV_per_atom": 2.12, "band_gap_eV": 0.0, "states_at_fermi_level_per_eV_per_atom": 0.49, "unenhanced_sommerfeld_coefficient_mJ_per_K2_per_mol_of_atoms": 1.16, "density_g_per_cm3": 5.75, "volume_Å3_per_atom": 23.57, "magnetic_order": "none", "dimensions_of_bonding": 3, "is_polar": true, "nearest_neighbours_Å": {"Zn–Zn": 2.6, "Ag–Zn": 2.64, "Sr–Ag": 3.2}, "neighbours": {"Sr": "4 Ag (1 at 3.20 and 3 at 3.43 Å) and 10 Zn at 3.20 to 3.83 Å", "Ag": "6 Zn (3 at 2.64 and 3 at 2.74 Å) and 4 Sr (1 at 3.20 and 3 at 3.43 Å)", "Zn1": "3 Zn at 2.60 Å, 3 Ag at 2.64 Å and 6 Sr (3 at 3.69 and 3 at 3.83 Å) [distorted icosahedron]", "Zn2": "3 Zn at 2.60 Å, 3 Ag at 2.74 Å and 4 Sr (1 at 3.20 and 3 at 3.43 Å)"}, "lowest_mixture_of_other_formulas": [{"formula": "SrZn5", "space_group": "Pnma", "share_of_atoms": 0.6, "formation_energy_eV_per_atom": -0.26, "structure_is_from": "the Materials Project"}, {"formula": "SrAg2", "space_group": "Imma", "share_of_atoms": 0.3, "formation_energy_eV_per_atom": -0.287, "structure_is_from": "the Materials Project"}, {"formula": "SrAg", "space_group": "Pnma", "share_of_atoms": 0.1, "formation_energy_eV_per_atom": -0.289, "structure_is_from": "the Materials Project"}], "energy_above_that_mixture_meV_per_atom": 51}, "structure": {"cell": {"a": 4.464, "c": 16.394}, "sites": [["Sr", "3a", 0, 0, 0], ["Ag", "3a", 0, 0, 0.1952], ["Zn", "3a", 0, 0, 0.4942], ["Zn", "3a", 0, 0, 0.8047]], "relaxed_in": "r²SCAN", "before_relaxation": {"source": "a calculated one from the Alexandria database", "space_group": "R3m", "cell": {"a": 4.523, "c": 16.388}, "sites": [["Sr", "3a", 0, 0, 0], ["Ag", "3a", 0, 0, 0.1979], ["Zn", "3a", 0, 0, 0.4951], ["Zn", "3a", 0, 0, 0.802]]}}, "notes_on_the_results": {"notes": ["No lower state came from starting with parallel spins."]}, "run_times": {"relaxation_and_ground_state": ["The learned potential PET-MAD, first guess at the structure, which DFT may not use (4 atoms): 10 s on 4 vCPUs (AMD EPYC).", "r²SCAN single point, 4 runs (4 atoms): from 6 s (320 k-points, light settings) to 9 s (320 k-points, spin-polarised, light settings) on 4 vCPUs (AMD EPYC), summing to 32 s.", "r²SCAN relaxation (4 atoms, 500 k-points, 5 steps): 14 s on 4 vCPUs (AMD EPYC).", "r²SCAN relaxation (4 atoms, 2,560 k-points, 6 steps): 19 s on 16 vCPUs (AMD EPYC).", "r²SCAN single point with band energies (4 atoms, 675 k-points, bands at 264 k-points): 22 s on 4 vCPUs (AMD EPYC).", "Together these used 10 vCPU-minutes."]}}